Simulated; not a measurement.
{"formula": "Ba2BiSbO6", "space_group": "C2/m", "property": "point defect", "of": {"defect": "Sm on Bi's site"}, "method": {"name": "HSE06 supercell at one k-point, with the atoms held where r²SCAN left them after a search in PBEsol, and corrected for its size, with the 4f electrons of Sm held in the core, as many as Sm³⁺ has", "program": "VASP 6.6.1, with our DFT code for the band gap and the permittivities, and pydefect 0.10.1 for the correction", "known_error": "This sort of defect wasn't checked systematically, but donors' levels deeper than 0.1 eV were 0.3 eV from measured ones on average, and anion vacancies' 0.5 eV; any level at which the 4f shell of Sm gains or loses an electron is missing, and so is any charge that needs one."}, "notes": ["Charges from +2 to −2 were calculated, in a supercell of 60 atoms whose images lie 10.5 Å apart. There, at one mean-value k-point, away from Γ, VASP relaxed 16 defect structures with PBEsol, and then, with r²SCAN, the best at each charge that the defect held. A relaxation stops, often at its first step in the second functional, once it is predicted to gain under 4 meV more in the first or 8 meV in the second, and that gain is counted. One that runs out of steps may have up to 50 meV left. The size correction (after Kumagai and Oba) uses a static permittivity of 28 to 32 by axis.", "The 4f electrons of Sm are held in the core, so any band edge, level or trapping that they would bring is left out.", "An electron that might trap itself beside it wasn't sought. Only the nearest neighbours are listed, so longer bonds may be left out.", "In such a compound of Bi, HSE06's gap may be too wide as well as too narrow, and the levels' depths err with it.", "The remaining notes are on the crystal's structure and ground state.", "With spin–orbit coupling a gap in r²SCAN is usually too narrow, so it needn't be nearer the real one than the gap without."], "values": {"host_band_gap_eV": 2.81, "stable_charges": [0], "transition_levels": []}, "structure": {"cell": {"a": 10.465, "b": 6.041, "c": 6.094, "beta": 125.32}, "sites": [["Ba", "4i", 0.2489, 0, 0.7459], ["Bi", "2a", 0, 0, 0], ["Sb", "2d", 0, 0.5, 0.5], ["O", "4i", 0.2692, 0, 0.2141], ["O", "8j", 0.0294, 0.2666, 0.2999]], "relaxed_in": "r²SCAN", "starting_structure": "a measured one from the Crystallography Open Database"}, "ground_state": {"method": "r²SCAN", "program": "our DFT code", "energy_above_hull_meV_per_atom": 0, "magnetic_order": "none"}, "notes_on_the_results": {"notes": ["VASP then ran HSE06 on two of the defect's structures and on the perfect cell, with the atoms held. Those are the states that were stable in r²SCAN or might become so, and the hybrid hasn't tested any other charge. The valence-band top is the perfect cell's highest level, moved by r²SCAN's step from its k-point to the true top, and the gap of 2.8 eV is HSE06's by our DFT code. These values leave out spin–orbit coupling, which narrows the ground state's gap by 0.26 eV.", "The defect is neutral at every Fermi level, with no level found in the gap. No positive state was found to be stable in the gap. No negative state was found to be stable in the gap (though the crossing (0/−2) lies only 0.01 eV inside the conduction band).", "Counting from the valence-band top, the study from r²SCAN's energies, in the same gap, has no level in the gap.", "At a charge of 0, it has 6 O at 2.29 Å, where Bi had 6 O at 2.32 Å.", "The remaining notes are on the crystal's structure and ground state.", "Without spin–orbit coupling, a wide gap in r²SCAN of an oxide of Bi is typically within about 10% of the measured edge of absorption."]}, "run_times": {"this_property": ["Our DFT code, r²SCAN single point (10 atoms, 4×4×4 k-mesh): 8 s on 4 vCPUs (AMD EPYC).", "Our DFT code, HSE06 single point with band energies (10 atoms, 4×4×4 k-mesh, bands at 3 k-points): 40 s on 16 vCPUs (AMD EPYC).", "Our DFT code, r²SCAN single point with band energies (10 atoms, 5×5×5 k-mesh, bands at 4 k-points): 10 s on 4 vCPUs (AMD EPYC).", "Our DFT code, r²SCAN DFPT Γ-point phonons, permittivity and Born charges with their ground state (10 atoms, 4×4×4 k-mesh, further k-points of its own for the field's response): 22 s on 16 vCPUs (AMD EPYC).", "pydefect, finite-size charge corrections, 18 runs: 2 to 3 s each on 4 vCPUs, summing to 43 s.", "Its runs, timed or not, include those on the perfect crystal, and the semilocal search for the defect's structures."]}}